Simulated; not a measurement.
{"formula": "Sr2RhRuO8", "space_group": "P1", "property": "refractive index and optical absorption", "method": {"name": "r²SCAN by independent particles, moved to HSE06's gap, without excitons, local fields, phonons or spin–orbit coupling", "program": "dft", "known_error": "We have no test on magnets, and in our tests on 54 other crystals with direct gaps over 1.2 eV, it missed the refractive index measured below the gap by 3% on average."}, "notes": ["The onsets share the error of HSE06's gap. In our one test on a magnet of a 4d or 5d metal HSE06's gap was about 2 eV wider than the measured one, and in 44 magnetic insulators of 3d metals it missed by 0.7 eV on average.", "The remaining notes are on the crystal's structure and ground state.", "The ground state leaves out spin–orbit coupling, which is strong on Rh and Ru, and can change or remove the moments, and with them the order and any gap.", "r²SCAN can choose the wrong magnetic order, or give one to a crystal that really has none."], "caution": "Some of these results are doubtful; see the notes after them.", "values": {"refractive_index_at_long_wavelengths": 2.83, "electronic_permittivity": 8.03, "refractive_index_at_589_nm": 3.03, "refractive_index_at_589_nm_by_polarisation": {"at 38° from a": 2.22, "at 22° from b": 3.37, "at 34° from c": 3.43}, "birefringence_at_long_wavelengths": 1.123, "birefringence_at_589_nm": 1.207, "abbe_number": null, "onset_of_direct_absorption_at_1_per_μm_eV": 1.49, "onset_above_band_gap_eV": 0.07, "onset_of_direct_absorption_at_10_per_μm_eV": 1.63, "direct_absorption_at_589_nm_per_μm": 13, "efficiency_of_an_ideal_solar_cell_0.5_μm_thick_by_direct_absorption_percent": 30.1}, "structure": {"cell": {"a": 5.275, "b": 5.995, "c": 6.172, "alpha": 76.57, "beta": 68.54, "gamma": 75.9}, "sites": [["Sr", "1a", 0, 0, 0], ["Sr", "1a", 0.2584, 0.3503, 0.3197], ["Rh", "1a", 0.6307, 0.1909, 0.656], ["Ru", "1a", 0.6192, 0.6839, 0.6522], ["O", "1a", 0.3992, 0.5248, 0.5922], ["O", "1a", 0.4082, 0.1596, 0.9731], ["O", "1a", 0.4079, 0.9822, 0.6015], ["O", "1a", 0.4633, 0.6384, 0.9607], ["O", "1a", 0.8001, 0.234, 0.3279], ["O", "1a", 0.8384, 0.8858, 0.7083], ["O", "1a", 0.8665, 0.3596, 0.7115], ["O", "1a", 0.8716, 0.6943, 0.3662]], "relaxed_in": "r²SCAN", "starting_structure": "a calculated one from the Alexandria database"}, "ground_state": {"method": "r²SCAN", "program": "dft", "energy_above_hull_meV_per_atom": 117, "magnetic_order": "antiferromagnetic"}, "notes_on_the_results": {"notes": ["Every transition is moved up by 1.08 eV, which makes the least direct gap 1.49 eV, as in HSE06. The band gap in HSE06 is 1.43 eV, and without phonons nothing is absorbed between the two.", "The transition across r²SCAN's least direct gap is weak: its Kane energy 2|p|²/m is 0.02 eV, as a mean over polarisations. No transition at that point up to 3.0 eV higher has a mean Kane energy of 1 eV.", "Some polarisation reaches 1 per μm at 1.49 eV, and at 1.57 eV all of them do, a spread of 0.08 eV. The first polarisation lies at 26° from b and the last nearly perpendicular to the ab plane, 89° apart.", "Up to 8 eV, the mean ε₂, smoothed by 0.1 eV, has 5 peaks, of which the lowest in energy and the most prominent are 13 at 1.7 eV, 5.3 at 2.2 eV, 7.8 at 3.3 eV and 4.7 at 6.7 eV.", "Light of 589 nm lies above the direct gap, so the index there is the real part of a complex one, which we haven't tested and which can change fast with the wavelength. The mean index rises by 0.9232 from 656 to 486 nm, for an Abbe number of 2.2, which doesn't count, since the crystal absorbs at or near those wavelengths.", "Sunlight (AM1.5G) offers 31.8 mA/cm² above the band gap of 1.43 eV, of which a film 500 nm thick on a mirror, with no reflection at its front, absorbs 29.0 by direct transitions. With only the radiative loss of a perfect absorber with that gap, a film's efficiency would be 30.1%. That is as uncertain as the absorption near the edge.", "The shift exceeds the gap that it corrects, so the strength of the absorption near the edge is uncertain. Where that absorption is strong, the index is uncertain too, even at long wavelengths. In a magnet one shift for all transitions is crude, and those within an ion's own shell, which colour many such crystals, are missing.", "HSE06 can hold up moments and open a false gap in a compound of a 4d or 5d metal that is really a metal, as many ruthenates and molybdates are.", "The remaining notes are on the crystal's structure and ground state.", "The crystal's relaxation began in space group P-1 with 12 atoms in the primitive cell, and didn't keep that symmetry.", "Against the structure on which the magnetic orders were first compared, the lowest one's relaxation strains the crystal by up to 1.7% and shifts atoms by up to 0.24 Å.", "Without a U, the gap in r²SCAN of a compound with moments on an open d shell can be several times too narrow."]}, "run_times": {"this_property": ["HSE06 single point with band energies (24 atoms, 24 k-points, bands at 9 k-points, spin-polarised): 1.9 min on 16 vCPUs (AMD EPYC).", "r²SCAN single point with independent-particle optics (24 atoms, 112 k-points, 215 bands, k·p interpolation between the k-points, spin-polarised): 3.5 min on 16 vCPUs (AMD EPYC).", "r²SCAN single point with independent-particle optics (24 atoms, 112 k-points, 1 k-point for the optics, 68 empty bands, spin-polarised): 2.1 min on 16 vCPUs (AMD EPYC).", "Together these used 2.0 vCPU-hours."]}}